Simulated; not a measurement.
{"subject": "SiGe with N on 3.7% of the Si sites (8.7×10²⁰ cm⁻³)", "series": ["Dopants on 3.7% of the Si sites of SiGe (8.7×10²⁰ cm⁻³)", "N on Si in SiGe"], "host": {"name": "SiGe", "space_group": "F-43m", "conventional_vectors_ang": {"a": [5.547, 0.0, 0.0], "b": [0.0, 5.547, 0.0], "c": [0.0, 0.0, 5.547]}, "about": "Its lattice was relaxed beforehand in our DFT code, with r²SCAN. It's an ordered model of an alloy whose real crystals are usually disordered.", "conduction_edge_at": "0.83 of the way from Γ to X", "valence_edge_at": "Γ"}, "cell": {"about": "One neutral dopant in a periodic cell with the undoped lattice, so the dopants form an ordered array, all of them substitutional, with no pairs, clusters or compensating defects. It doesn't show whether so much can be dissolved, or how much of it would be active in a real sample. In particular, one neutral dopant can't form a negative DX centre by taking another's electron.", "formula": "Ge27Si26N", "nearest_dopants_apart_ang": 11.8, "vectors_ang": [[0.0, 8.32, 8.32], [8.32, 0.0, 8.32], [8.32, 8.32, 0.0]]}, "structure": {"method": "r²SCAN in VASP 6.6.1 (our patched build), on a k-mesh of 3×3×3, through Γ, with our own optimiser. PBEsol first relaxed 6 starts with no symmetry in a cell of 64 atoms: the dopant on its site, with its neighbours moved out or in, with a bond broken in either of two ways, and shaken. r²SCAN then relaxed the lowest few there, each with the symmetry that it nearly had, and the best once more with no symmetry and a bond stretched. The lowest, and up to three others that might be lower at this concentration, were then relaxed in this cell. A form with less symmetry is taken only if it's lower by about 0.03 eV. In r²SCAN, a dopant whose valence differs from the replaced atom's began with a moment, and unless one is given lost it, or was lower without it. A hybrid's own relaxation, which wasn't run, might trap a carrier that this leaves free.", "site": "Si site, beside 4 Ge", "point_group": "-43m", "keeps_the_site's_symmetry": true, "dopant's_move_ang": 0.0, "bonds_ang": ["Ge 2.158", "Ge 2.158", "Ge 2.158", "Ge 2.158"], "the_replaced_atom's_bonds_ang": ["Ge 2.402", "Ge 2.402", "Ge 2.402", "Ge 2.402"], "atoms_near_the_dopant_ang": ["N 0.000 0.000 0.000", "Ge -1.246 1.246 1.246", "Ge 1.246 -1.246 1.246", "Ge 1.246 1.246 -1.246", "Ge -1.246 -1.246 -1.246", "Si 2.734 2.734 0.008", "Si -2.734 -2.734 0.008", "Si 2.734 0.008 2.734", "Si -0.008 -2.734 2.734", "Si -2.734 0.008 -2.734", "Si -0.008 2.734 -2.734", "Si 0.008 2.734 2.734", "Si -2.734 -0.008 2.734", "Si -2.734 2.734 -0.008", "Si 0.008 -2.734 -2.734", "Si 2.734 -0.008 -2.734", "Si 2.734 -2.734 -0.008"]}, "lattice_strain": {"method": "r²SCAN in VASP 6.6.1 (our patched build): the doped cell's stress, less the undoped cell's and corrected for the plane waves' cutoff and the forces left on its atoms, over the host's stiffness. This is the strain that would free the cell, to first order, averaged over the dopant's orientations. It includes the free carriers' own effect. The bands below are at the undoped lattice, and the gap's further change is the undoped host's under this strain, in r²SCAN.", "known_error": "Against measured lattices, for 17 dopants in Si, Ge, diamond, GaAs, GaSb and two oxides, the median error in the strain over the dopants' density was 0.25 Å³, or 9%, with every sign right, which passed our check. In those oxides, Nb's in SrTiO₃ was 1% too large, and Sn's in In₂O₃ 37% too small. It has no layered host.", "mean_linear_strain_percent": -0.524, "linear_strain_over_the_dopants'_density_ang3": -6.04, "gap's_further_change_eV": -0.024}, "bands": {"method": "Each method is a self-consistent run in VASP 6.6.1 (our patched build) on the structure above, with a Gaussian smearing of 0.08 eV and no spin–orbit coupling. Our own script unfolds its orbitals by projecting them on the host's Bloch states. A doped cell's band edge is where most of the weight of the host's edge state has gone, so the dopant's own states may lie in the gap beyond it. Where the dopant splits degenerate states, an edge or valley is the mean of those that fold onto one k-point of the cell. Changes are from the same cell with no dopant, and an edge's own shift is against the mean potential at the cores of the host's atoms beyond the dopant's neighbours. A share on an atom is that of the weight within all the atoms' spheres. Carriers count as free where over half of their orbital (or 35%, if that gives a whole number of them) lies on the host's few states nearest the edge, or nearly all on its nearest dozen, and the edge itself holds some. Two filled orbitals that share one such state evenly count as one. The plane waves reach 430 eV, with the PAW files Ge_GW, N_GW and Si_GW. The array folds host states near the conduction edge onto each other, and the dopant's self-consistent potential mixes them. The scattering potential is the root-mean-square matrix element between those that first become nearly level, about 0.12 eV from the edge and 1.07 Å⁻¹ apart, times the cell's volume. Where a second band is nearly level at the same wavevector, the mean includes the element with it too, which may be zero by symmetry. In the Born approximation the rate of scattering between them goes as its square. It isn't a mobility, and says nothing of scattering between other states. It's left out where the dopant mixes them strongly with further levels. Levels are from the doped cell's valence edge, and their ranges are over the k-points that were run. The dopant's own are the states with over a quarter of their weight on it, within the energies that were looked at.", "known_error": "Which of a dopant's carriers are bound, and its own levels, weren't checked against measurements, and one dopant in a cell can't be a mixture of charge states. Mo on 6.25% of In₂O₃'s In sites has no free electrons here in HSE06, though measured Mo-doped films have 2 to 5×10²⁰ cm⁻³. In our tests on F in ZnO and Al in Si, a cutoff of 620 eV with finer grids moved the meta-GGAs' change of gap, Fermi level and mass by at most 1%. For Al in 54 atoms of Si, a finer k-mesh moved HSE06's by 3%, 1% and under 1%. The array's shape matters. For 147 dopants in two shapes of cell, scaled to one concentration, r²SCAN's change of gap differed by a median of 0.012 eV (28% of it), and for one in ten by over 0.04 eV, or more than its own size.", "HSE06, a screened hybrid": {"k_mesh": "2×2×2, through Γ", "spin": "It was run without spin.", "outcome": "It gives no free carriers to the host's bands. The Fermi level lies in a partly filled band of the dopant's own making.", "undoped_gap_eV": 1.1, "gap_change_eV": 0.034, "conduction_edge": {"shift_eV": -0.016, "weight_kept_percent": 93, "on_the_dopant_percent": 2.9}, "valence_edge": {"shift_eV": -0.05, "weight_kept_percent": 94, "on_the_dopant_percent": 1.6}, "next_valleys": [{"band": "conduction", "at": "L", "from_the_edge_when_undoped_eV": 0.43, "change_eV": 0.121}], "conduction_band_at_the_level_that_one_electron_for_each_dopant_would_reach": {"slope_over_the_undoped_band's": 0.91, "at_each_pair_of_k_points": [1.29, 0.83, 0.77], "with_only_the_seven_nearest_put_down_to_the_array": 0.88, "with_the_array's_own_slowing": 0.81, "weight_kept_percent": 60, "on_the_dopant_percent": 11.0, "mostly_in_its_shell": "p", "on_the_replaced_atom_when_undoped_percent": 1.7}, "scattering_potential_for_electrons_eV_ang3": 25.0, "impurity_bands_in_the_gap": [{"range_at_its_few_k_points_eV": [0.0, 0.97], "on_the_dopant_percent": 12, "on_its_neighbours_percent": 37, "can_hold_electrons": 2}], "energies_looked_at_eV": [-1.1, 2.7], "notes": ["Its k-mesh is too coarse to give a wide band's mean level or filling, and may part one such band into several entries."]}, "r²SCAN, a meta-GGA": {"k_mesh": "6×6×6, through Γ", "spin": "It was started with a moment, and lost it.", "outcome": "It gives no free carriers to the host's bands. The Fermi level lies in a partly filled band of the dopant's own making.", "undoped_gap_eV": 0.774, "gap_change_eV": 0.034, "conduction_edge": {"shift_eV": -0.016, "weight_kept_percent": 93, "on_the_dopant_percent": 3.4}, "valence_edge": {"shift_eV": -0.05, "weight_kept_percent": 93, "on_the_dopant_percent": 1.8}, "next_valleys": [{"band": "conduction", "at": "L", "from_the_edge_when_undoped_eV": 0.421, "change_eV": 0.118}], "scattering_potential_for_electrons_eV_ang3": 26.0, "impurity_bands_in_the_gap": [{"mean_eV": 0.32, "range_eV": [-0.2, 0.74], "filled_percent": 50, "on_the_dopant_percent": 15, "on_its_neighbours_percent": 35, "can_hold_electrons": 2}], "energies_looked_at_eV": [-1.1, 2.4]}, "TASK, a meta-GGA made for band gaps": {"k_mesh": "6×6×6, through Γ", "spin": "It was started with a moment, and lost it.", "outcome": "It gives no free carriers to the host's bands. The Fermi level lies in a partly filled band of the dopant's own making.", "undoped_gap_eV": 1.106, "gap_change_eV": 0.023, "conduction_edge": {"shift_eV": -0.031, "weight_kept_percent": 91, "on_the_dopant_percent": 4.1}, "valence_edge": {"shift_eV": -0.055, "weight_kept_percent": 94, "on_the_dopant_percent": 1.8}, "next_valleys": [{"band": "conduction", "at": "L", "from_the_edge_when_undoped_eV": 0.541, "change_eV": 0.177}], "scattering_potential_for_electrons_eV_ang3": 32.0, "impurity_bands_in_the_gap": [{"mean_eV": 0.49, "range_eV": [-0.08, 0.94], "filled_percent": 50, "on_the_dopant_percent": 16, "on_its_neighbours_percent": 39, "can_hold_electrons": 2}], "energies_looked_at_eV": [-1.2, 2.8]}, "LAK, a meta-GGA made for gaps and bonding": {"k_mesh": "6×6×6, through Γ", "spin": "It was started with a moment, and lost it.", "outcome": "It gives no free carriers to the host's bands. The Fermi level lies in a partly filled band of the dopant's own making.", "undoped_gap_eV": 1.111, "gap_change_eV": 0.028, "conduction_edge": {"shift_eV": -0.02, "weight_kept_percent": 92, "on_the_dopant_percent": 3.8}, "valence_edge": {"shift_eV": -0.048, "weight_kept_percent": 94, "on_the_dopant_percent": 1.6}, "next_valleys": [{"band": "conduction", "at": "L", "from_the_edge_when_undoped_eV": 0.451, "change_eV": 0.11}], "scattering_potential_for_electrons_eV_ang3": 28.0, "impurity_bands_in_the_gap": [{"mean_eV": 0.54, "range_eV": [-0.07, 0.96], "filled_percent": 50, "on_the_dopant_percent": 15, "on_its_neighbours_percent": 39, "can_hold_electrons": 2}], "energies_looked_at_eV": [-1.1, 2.7]}, "agreement": "The methods agree on the number of free carriers. At the undoped lattice the gap widens in HSE06, r²SCAN, TASK and LAK."}, "run_times": ["PBEsol relaxation of a doped cell in VASP, 6 runs (64 atoms): 176 to 646 s each on 8 vCPUs (AMD EPYC, Intel Xeon).", "r²SCAN relaxation of a doped cell in VASP, 3 runs (54 to 64 atoms): 515 to 1,053 s each on 16 vCPUs (AMD EPYC, Intel Xeon).", "r²SCAN relaxation of a doped cell in VASP, 2 runs (64 atoms): 657 to 2,991 s each on 32 vCPUs (AMD EPYC).", "r²SCAN bands of the doped cell in VASP, 2 runs (54 atoms): 561 to 1,285 s each on 32 vCPUs (AMD EPYC, Intel Xeon).", "r²SCAN stress of the doped cell in VASP (54 atoms): 1,686 s on 32 vCPUs (AMD EPYC).", "r²SCAN stress of the undoped cell in VASP (54 atoms): 840 s on 16 vCPUs (AMD EPYC).", "r²SCAN bands of the undoped cell in VASP (54 atoms): 972 s on 32 vCPUs (AMD EPYC).", "TASK bands of the doped cell in VASP (54 atoms): 1,352 s on 32 vCPUs (AMD EPYC).", "TASK bands of the undoped cell in VASP (54 atoms): 465 s on 32 vCPUs (AMD EPYC).", "LAK bands of the doped cell in VASP (54 atoms): 1,251 s on 32 vCPUs (AMD EPYC).", "LAK bands of the undoped cell in VASP (54 atoms): 408 s on 32 vCPUs (Intel Xeon).", "HSE06 bands of the doped cell in VASP (54 atoms): 1,733 s on 32 vCPUs (AMD EPYC).", "HSE06 bands of the undoped cell in VASP (54 atoms): 2,066 s on 32 vCPUs (AMD EPYC)."]}